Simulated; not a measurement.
{"formula": "BaZn2Al2", "space_group": "I4/mmm", "property": "Raman spectrum", "method": {"name": "harmonic modes at Γ, from force constants by perturbation theory in r²SCAN", "program": "The DFT code, with our own scripts for the modes and their symmetries", "known_error": "In our tests on 8 metals, half of 23 measured Raman lines were met within 2.1%, but three were 13 to 15% off."}, "notes": ["The lines' areas aren't calculated.", "The k-points can move a metal's low modes far: in our tests a denser mesh raised one by half in one metal, and made a large imaginary one real in another."], "caution": "Some of these results are doubtful; see the notes after them.", "values": {"lines_allowed_by_symmetry": 4, "strongest_line_cm-1": null, "strongest_line_percent_of_area": null, "strongest_line_efficiency_1e-9_per_cm_per_sr": null, "total_efficiency_1e-9_per_cm_per_sr": null, "lines": [{"frequency_cm-1": 108, "symmetry": "Eg", "kinetic_energy_and_motion": "Zn 81%, Al 19%"}, {"frequency_cm-1": 135, "symmetry": "A1g", "kinetic_energy_and_motion": "Zn 100%"}, {"frequency_cm-1": 213, "symmetry": "B1g", "kinetic_energy_and_motion": "Al 100%"}, {"frequency_cm-1": 218, "symmetry": "Eg", "kinetic_energy_and_motion": "Al 81%, Zn 19%"}], "optical_modes_by_where_symmetry_allows_them": {"Raman": "A1g + B1g + 2Eg", "infrared": "2A2u + 2Eu"}}, "structure": {"cell": {"a": 4.362, "c": 11.664}, "sites": [["Ba", "2a", 0, 0, 0], ["Zn", "4e", 0, 0, 0.3798], ["Al", "4d", 0, 0.5, 0.25]], "relaxed_in": "r²SCAN", "starting_structure": "a calculated one from the Open Quantum Materials Database"}, "ground_state": {"method": "r²SCAN", "program": "dft", "energy_above_hull_meV_per_atom": 3, "magnetic_order": "none"}, "notes_on_the_results": {"notes": ["In r²SCAN the crystal has no gap, so any laser would be in resonance.", "A separate calculation of its harmonic spectrum, by frozen waves, found no imaginary mode at its own wavevectors."]}, "run_times": {"this_property": ["r²SCAN DFPT Γ-point phonons with their ground state (5 atoms, 864 k-points): 77 s on 16 vCPUs (Intel Xeon)."]}}